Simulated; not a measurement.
{"formula": "SrGaH5", "space_group": "Pnma", "property": "orbital make-up of the electronic states", "method": {"name": "r²SCAN, with Löwdin's projections of the states", "program": "our DFT code", "known_error": "In our tests on 61 crystals, our DFT code and VASP agreed within 0.05 eV on a centre and 1 point on a share nine times in ten, but another choice of orbitals often changes a share by 10 to 60% of itself, and typically moves a centre by 0.1 eV, or by 0.3 for an early metal's d and 0.7 for a metal's p."}, "notes": ["Our DFT code projects the states on free atoms' orbitals, made orthogonal by Löwdin's method, and our own script averages over energy, so counts and shares are approximate.", "A shell's centre is the mean energy of the middle 80% of its filled states, over all its element's atoms, and its marks are the means around their 10% and 90% points. Its count includes its share of the bonds, so a formally empty shell has one too.", "Energies are from the valence-band top, and states are counted down to −12 eV, or −17 for Ga 4s and Ga 4p. A shell may have gaps between its marks, so its centre is a mean and needn't be a level. Weight in a distant band can pull a mark far out, and the centre too.", "The shares of the highest filled and the lowest empty state are means over any states that are degenerate with them. Those within 0.3 eV can differ, since a flatter band nearby can outweigh that state.", "The rest of the states lies in shells that aren't named, such as most elements' outer s, or in no orbital, as between the atoms. Most metals' empty p shells aren't projected on, so their neighbours' counts and shares take in part of that weight.", "The empty d shell of Sr is projected on for the shares, and not for the counts.", "The d shell of Sr is wide enough to take in part of the neighbours' states, so its weight in the filled states can be too high.", "The remaining notes are on the crystal's structure and ground state.", "The gap in r²SCAN is typically 20 to 30% too narrow, by our tests."], "values": {"filled_shells": {"Ga 4s": {"electrons_per_atom": 0.9, "centre_eV": -6.85, "lower_mark_eV": -7.4, "upper_mark_eV": -5.6}, "Ga 4p": {"electrons_per_atom": 2.1, "centre_eV": -2.41, "lower_mark_eV": -3.8, "upper_mark_eV": -1.5}, "H 1s": {"electrons_per_atom": 1.3, "centre_eV": -2.28, "lower_mark_eV": -6.5, "upper_mark_eV": -0.2}}, "shares_within_0.3_eV_of_the_valence_band_top_percent": {"H 1s": 67, "Sr 4d": 30, "Ga 4p": 1, "the rest": 2}, "shares_within_0.3_eV_of_the_conduction_band_bottom_percent": {"Sr 4d": 41, "Ga 4s": 22, "Ga 4p": 16, "H 1s": 11, "the rest": 11}, "shares_of_the_highest_filled_state_percent": {"H 1s": 69, "Sr 4d": 28, "Ga 4p": 1, "Ga 4s": 1, "the rest": 2}, "shares_of_the_lowest_empty_state_percent": {"Ga 4s": 43, "Sr 4d": 23, "Ga 4p": 12, "H 1s": 7, "the rest": 16}}, "structure": {"cell": {"a": 8.53, "b": 4.708, "c": 8.775}, "sites": [["Sr", "4c", 0.0065, 0.25, 0.1839], ["Ga", "4c", 0.1647, 0.25, 0.5835], ["H", "4c", 0.023, 0.25, 0.9118], ["H", "4c", 0.2159, 0.25, 0.41], ["H", "4c", 0.479, 0.25, 0.9028], ["H", "8d", 0.2253, 0.5235, 0.6691]], "relaxed_in": "r²SCAN", "starting_structure": "a calculated one from the Materials Project"}, "ground_state": {"method": "r²SCAN", "program": "our DFT code", "energy_above_hull_meV_per_atom": 24, "magnetic_order": "none"}, "run_times": {"this_property": ["Our DFT code, r²SCAN single point with density of states, 2 runs (28 atoms, 54 k-points, 588-point k-mesh for the density of states): 23 to 27 s each on 16 vCPUs (AMD EPYC).", "Of these, the runs added for the analysis of the shells (methods run: r²SCAN) used 6.1 vCPU-minutes.", "Of these, the runs added for the analysis of the band edges (methods run: r²SCAN) used 7.2 vCPU-minutes.", "A calculation may also rest on runs that weren't added for it."]}}